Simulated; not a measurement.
{"step": "Mo((CH3)3CN)2(N(CH3)2)2* → Mo((CH3)3CN)(N(CH3)2)2* + (CH3)3CN*", "covered_by": "C2H5*, 6 in the cell, or 3.4 a nm²", "face": "Mo(110)", "about": "Part of a network of reactions for the thermal atomic layer deposition of Mo on itself. The slab was cut from the crystal at rev-vdW-DF2's lattice (a = 3.149 Å), and is 6.7 Å thick, with its lowest 50% of atoms held. In rev-vdW-DF2's tests of this slab with Cl, CO and an adatom, a finer k-mesh than the energies' moved an energy of adsorption by up to 0.03 eV (1.5%), a wider cell (where the site was the same) by 0.02 eV (0.8%), and more held layers by 0.02 eV (0.9%), where the percentages are of those energies' mean size. ", "method": "Plane-wave PAW DFT in our DFT code. rev-vdW-DF2 made the structures and vibrations, from starts that learned potentials proposed, and r²SCAN+rVV10, optB88-vdW and RPBE are single points on those structures. optB88-vdW is close kin to rev-vdW-DF2, so their agreement shows little. RPBE has no dispersion, so it binds large fragments too weakly, to the slab and to each other. A star marks what is adsorbed. Energies are electronic, with no zero-point energy unless they say so. PET-MAD ran with D3 dispersion. The slab is Mo100, with its lowest 50 atoms held, in a cell of 1.75 nm² by 25 Å, with a dipole correction. Its k-mesh is 2×2 shifted for structures and 3×3 for energies, which are extrapolated from a Gaussian smearing of 0.2 eV. Each energy had a search for lower electronic states. rev-vdW-DF2's also tested for a magnet, and the other methods have spin only where it found one. In a bond or a structure the slab's atoms are marked (s) and the layer's (l), and z is from the slab's highest atom under the layer alone. Atoms count as bonded within 1.22 times the sum of their covalent radii plus 0.1 Å, and hollows of different stacking aren't told apart. Wavenumbers are with the slab held still, so by the reduced mass the stretch of a bond to one of its atoms is too low, by up to about half where that atom is much the lighter. The layer is held still too, so the stretch of a heavy atom's bond to one of its light atoms can be several times too low. The layer's copies are spectators, and whatever the equation names is added to them. Every structure has that same count, which stay whole on the slab but are arranged anew, and its energy is taken against the layer alone, as its own search arranged it, which needn't be the lowest way. What is added can squeeze the spectators into the rest of a small cell, which can cost more than on a wide face at this coverage. Only a metal atom that is added, bare or in a complex, may bond to spectators, and not if one of its ligands is their like. Any other bond to one counts as another species, and so as another step. Whether such a layer would form, or last at a process's temperature, isn't tested here. Each reactant and product is at its lowest found, in a cell of its own with the whole layer. But Mo((CH3)3CN)2(N(CH3)2)2* was sought by landing the free molecule, so a lower form may lie behind a barrier. A path may pass through such a form, and the values still count from the given one.", "the_layer_alone_in_rev-vdW-DF2": {"copies_by_their_bonds": {"C to 1 Mo; C to 3 Mo; H to 1 Mo": 3, "C to 1 Mo; C to 3 Mo; H to 1 Mo (×2)": 2, "C to 1 Mo; C to 3 Mo; H to 1 Mo (×3)": 1}}, "search": "The learned potential PET-MAD began 18 scans and 40 guesses with the bonds half made, tried tops in 80 further arrangements of the spectators, and refined the lowest. DFT tried 2 of its lowest paths, and a lower one may exist. Moves between sites, of the spectators too, are taken to be faster than the step.", "known_errors": ["Against 15 barriers of small molecules on Ru, Rh, Ir and NiAl, derived from measurements (three are those of functionals that match molecular beams, one of them RPBE), the mean absolute error was 0.41 eV (46% of the mean size) in rev-vdW-DF2, 0.50 (55%) in r²SCAN+rVV10, 0.35 (39%) in optB88-vdW and 0.16 (18%) in RPBE. On average rev-vdW-DF2 put the 7 from the gas 0.56 eV (77%) too low, the 5 splittings on the surface 0.29 eV (31%) too low and the 3 recombinations 0.28 eV (22%) too high. In rev-vdW-DF2, 29 differences between them of over 0.2 eV (0.87 on average) were 58% off, and 86% had the right sign. So rev-vdW-DF2 missed our pass mark (0.2 eV and 25%, with differences under 50% off and 85% right in sign). RPBE met it. Trends between faces are barely tested. No measured case had a halogen, a precursor or a large ligand, or was on Mo or a silicide.", "In all 26 whole reactions that were checked against tabulated enthalpies (of metal halides, carbonyls and RuO₄), all four methods put the way from the gaseous precursor to the film too far uphill, by a mean 1.6 to 1.9 eV a molecule (47% to 57% of the mean size). Their spread doesn't show this error, and how it's shared among the steps is unknown.", "That check is of clean faces. Among spectators only two values were checked, water's binding among O on Ru and CO's barrier to burning among O on Rh (with 0.44 of a layer, against the measured 0.5), and the mean absolute error was 0.18 eV (20% of the mean size) in rev-vdW-DF2, 0.33 (37%) in r²SCAN+rVV10, 0.18 (21%) in optB88-vdW and 0.27 (30%) in RPBE. These are too few for a pass.", "A lower arrangement may exist. A fragment that is no step's reactant has seldom had such a start.", "Of 161 random states and tops on covered faces, a search twice as long from another seed found one lower by over 0.1 eV for 29 (18%), by 1.12 eV at most, and only a higher one for 25. It found one for 1 of the 2 that had none.", "In 14 random cases with no spin in the narrower cells, VASP's r²SCAN+rVV10 gave the saddles' heights over their two ends within 0.008 eV of this program's on average (1.0% of their mean size), and 0.04 eV at worst."], "outcome": "The top is a saddle that was converged on DFT's forces, with a negative curvature along its mode. DFT relaxations from its two sides gave the structures before and after it. Those could stop at 0.05 eV/Å, so either may be a shelf and no true minimum.", "top_above_the_reactants_eV": {"covered": {"rev-vdW-DF2": 0.67, "r²SCAN+rVV10": 0.67, "optB88-vdW": 0.67, "RPBE": 0.63, "range": "0.04 eV, 6% of their mean size (0.00 eV without RPBE)"}, "clean": {"rev-vdW-DF2": 0.46, "r²SCAN+rVV10": 0.46, "optB88-vdW": 0.44, "RPBE": 0.21}}, "top_above_the_free_molecule_eV": {"covered": {"rev-vdW-DF2": -1.61, "r²SCAN+rVV10": -2.18, "optB88-vdW": -1.91, "RPBE": 3.57, "range": "5.75 eV, 248% of their mean size (0.57 eV without RPBE)", "signs": "differ, but only by RPBE's"}, "clean": {"rev-vdW-DF2": -4.22, "r²SCAN+rVV10": -4.81, "optB88-vdW": -4.24, "RPBE": -0.22}}, "rise_of_the_top_from_the_clean_face_eV": {"rev-vdW-DF2": 2.61, "r²SCAN+rVV10": 2.64, "optB88-vdW": 2.33, "RPBE": 3.8, "range": "1.47 eV, 52% of their mean size (0.31 eV without RPBE)", "signs": "agree"}, "entrance": "PET-MAD pressed the molecule through the layer onto the slab and lifted it off in several ways, and DFT relaxed only the highest point of the lowest one or two, with the height of its centre held and springs that keep its bonds from stretching far, which can raise it. A point whose layer then moved by over 0.8 Å is passed over, so the easiest way in may be lower. It lay 4.7 Å from the slab, and at -0.28 eV against the free molecule in rev-vdW-DF2. So no clear barrier over the gas was seen, but the potential may hide one further in.", "rates": {"about": "By transition-state theory, at kT/h over the highest in free energy of the top and the two sides, with no tunnelling, diffusion or count of equivalent paths. Where two fragments meet, a constant is per site, and is to be multiplied by both coverages. The adsorbate's atoms vibrate harmonically on a rigid slab, with imaginary modes and those under 50 cm⁻¹ raised to that, which understates the entropy of what is loosely bound. They leave out the layer's own vibrations and the entropy of its arrangements. The products apart have no energy here, so no rise to them is counted.", "°C": [200, 300, 400], "forward": {"rev-vdW-DF2_zero_point_change_to_the_top_eV": -0.04, "rev-vdW-DF2_prefactor_over_the_top_at_300_°C_per_s": "2.0e+13", "log10_rate_constant_per_s": {"rev-vdW-DF2": [6.5, 7.8, 8.6], "r²SCAN+rVV10": [6.6, 7.8, 8.7], "optB88-vdW": [6.5, 7.8, 8.6], "RPBE": [7.0, 8.2, 9.0], "range": [0.5, 0.4, 0.4], "range_without_RPBE": [0.1, 0.0, 0.1]}}, "from_the_gas": {"about": "Of an ideal gas that is trapped at every collision, and then either leaves or takes this step, on 15 sites a nm². It assumes a free way to where the path begins, which may be a ready hole in the layer, so the real chance may be orders of magnitude lower.", "collisions_per_site_and_s_at_10_Pa": [4500.0, 4100.0, 3700.0], "log10_chance_per_collision_if_the_way_in_is_free": {"rev-vdW-DF2": [0.0, 0.0, -0.3], "r²SCAN+rVV10": [0.0, 0.0, 0.0], "optB88-vdW": [0.0, 0.0, 0.0], "RPBE": [-50.3, -43.6, -38.9], "range": [50.3, 43.6, 38.9], "range_without_RPBE": [0.0, 0.0, 0.3]}}}, "in_rev-vdW-DF2": {"apart": {"Mo((CH3)3CN)2(N(CH3)2)2*": "Mo to 4 Mo; N to 1 Mo (×4); C to 1 Mo"}, "along_the_path": {"before": {"eV_against_the_top_on_the_structures_mesh": -0.65, "parting_Mo1–N29_Å": 2.08, "bonded": "Mo to 4 Mo; N to 1 Mo (×4); C to 1 Mo"}, "top": {"eV_against_the_top_on_the_structures_mesh": 0.0, "parting_Mo1–N29_Å": 3.38, "bonded": "Mo to 4 Mo; N to 1 Mo (×3); N to 2 Mo"}, "after": {"eV_against_the_top_on_the_structures_mesh": -0.62, "parting_Mo1–N29_Å": 4.21, "bonded": "Mo to 4 Mo; N to 1 Mo (×3); N to 3 Mo"}}, "at_the_top": {"bonds_to_the_slab_Å": {"Mo1–Mo(s)": [2.65, 2.66, 2.66, 3.21], "N15–Mo(s)": [2.08], "N29–Mo(s)": [1.89, 2.6], "N34–Mo(s)": [2.29], "N43–Mo(s)": [2.25]}, "own_bonds_Å": {"C2–C6": 1.55, "C6–C7": 1.54, "C6–C11": 1.53, "Mo1–N15": 1.92, "C6–N15": 1.5, "C16–C20": 1.55, "C20–C21": 1.54, "C20–C25": 1.55, "C20–N29": 1.47, "Mo1–N34": 2.13, "C30–N34": 1.46, "N34–C35": 1.45, "Mo1–N43": 2.13, "C39–N43": 1.46, "N43–C44": 1.47}, "bader_charge_e": -1.72, "bader_charges_e": {"Mo1": 1.05, "C2": 0.01, "C6": 0.34, "C7": 0.0, "C11": 0.03, "N15": -1.09, "C16": 0.01, "C20": 0.37, "C21": 0.0, "C25": 0.01, "N29": -1.14, "C30": 0.31, "N34": -1.12, "C35": 0.27, "C39": 0.27, "N43": -1.11, "C44": 0.28}, "work_function_eV": {"the_layer_alone": 3.22, "with_it": 2.84}, "wavenumbers_cm-1": "136i 70 80 86 94 100 114 128 130 138 152 160 171 184 194 196 202 207 211 219 230 237 247 253 264 279 287 293 299 308 313 325 345 357 359 374 383 392 415 417 423 453 486 489 503 510 515 528 627 765 780 881 883 890 892 898 926 930 944 950 977 991 995 999 1007 1013 1024 1047 1051 1093 1096 1122 1133 1136 1139 1167 1171 1176 1188 1194 1201 1323 1326 1330 1333 1342 1350 1354 1359 1372 1378 1397 1400 1410 1411 1415 1417 1418 1422 1428 1429 1431 1436 1441 1444 1445 1448 1453 1456 1465 1467 2627 2784 2827 2833 2843 2852 2882 2883 2903 2921 2927 2934 2936 2939 2947 2955 2973 2974 2997 2998 3011 3014 3021 3027 3030 3037 3039 3042 3056 3114", "to_the_nearest_spectators_Å": ["H33–H(l) 1.81", "H47–H(l) 1.86", "H32–H(l) 1.87"], "structure_Å": "Mo1 0.00 0.00 2.10; C2 -1.61 3.10 4.05; H3 -2.43 3.57 4.61; H4 -1.48 3.67 3.12; H5 -0.69 3.22 4.65; C6 -1.93 1.61 3.76; C7 -1.22 0.74 4.82; H8 -1.53 -0.31 4.75; H9 -1.46 1.10 5.83; H10 -0.12 0.80 4.71; C11 -3.45 1.43 3.92; H12 -3.76 0.40 3.75; H13 -3.98 2.09 3.22; H14 -3.74 1.72 4.94; N15 -1.48 1.18 2.40; C16 4.51 -1.97 3.30; H17 4.52 -0.91 3.59; H18 5.05 -2.06 2.34; H19 5.05 -2.54 4.07; C20 3.07 -2.50 3.13; C21 3.08 -4.03 3.36; H22 2.08 -4.45 3.26; H23 3.47 -4.26 4.36; H24 3.73 -4.51 2.60; C25 2.21 -1.85 4.25; H26 2.75 -1.93 5.21; H27 1.24 -2.35 4.37; H28 2.04 -0.79 4.04; N29 2.55 -2.19 1.78; C30 1.40 2.49 3.10; H31 1.44 2.23 4.18; H32 0.42 2.88 2.86; H33 2.16 3.27 2.92; N34 1.67 1.31 2.28; C35 3.07 0.96 2.51; H36 3.34 1.03 3.59; H37 3.74 1.72 2.01; H38 3.30 -0.04 2.15; C39 -0.41 -3.10 2.65; H40 0.67 -3.08 2.44; H41 -0.86 -3.96 2.12; H42 -0.57 -3.27 3.74; N43 -1.03 -1.86 2.20; C44 -2.41 -1.83 2.69; H45 -2.46 -1.84 3.80; H46 -2.93 -0.93 2.33; H47 -2.96 -2.72 2.34; Mo(s) -1.57 1.19 0.32; Mo(s) -0.73 -1.47 0.01; Mo(s) 1.18 1.18 0.04; Mo(s) 2.05 -1.47 0.12; Mo(s) 2.97 -3.99 -0.05; H(l) 3.36 4.05 1.82; H(l) -2.79 -4.49 1.81; H(l) 0.29 4.49 1.91"}}, "notes": ["In RPBE the reactant lies above the free molecule at this structure, so barriers and rates from that state mean little there."], "run_times": ["a search for a fragment's layers with the learned potential PET-MAD (233 atoms): 8,988 s on 16 vCPUs (AMD EPYC).", "anneals by molecular dynamics, and relaxations with a learned potential, and not DFT (142 atoms): 58 s on one shared H100.", "relaxations with a learned potential, and not DFT (142 atoms): 1 s on one shared H100.", "rev-vdW-DF2 relaxation of a slab in our DFT code, 4 runs (142 atoms): 191 to 238 s each on 16 vCPUs (AMD EPYC).", "rev-vdW-DF2 single point on a slab in our DFT code, with a search for lower electronic states, 2 runs (142 atoms): 86 to 806 s each on 16 vCPUs (AMD EPYC, Intel Xeon).", "a search for a fragment's poses with the learned potential PET-MAD (147 atoms): 1,526 s on 16 vCPUs (AMD EPYC).", "a search for a step's saddles with the learned potential PET-MAD, 3 runs (147 to 189 atoms): 925 to 5,493 s each on 16 vCPUs (AMD EPYC).", "a search for a fragment's poses among spectators with the learned potential PET-MAD (189 atoms): 2,797 s on 16 vCPUs (AMD EPYC).", "rev-vdW-DF2 search for a saddle and its ends in our DFT code, with the learned potential PET-MAD choosing the steps (189 atoms): 3,721 s on 16 vCPUs (Intel Xeon).", "r²SCAN+rVV10 single point on a slab in our DFT code, with a search for lower electronic states, 2 runs (142 to 189 atoms): 381 to 767 s each on 16 vCPUs (AMD EPYC, Intel Xeon).", "optB88-vdW single point on a slab in our DFT code, with a search for lower electronic states, 2 runs (142 to 189 atoms): 124 to 186 s each on 16 vCPUs (AMD EPYC).", "RPBE single point on a slab in our DFT code, with a search for lower electronic states, 2 runs (142 to 189 atoms): 85 to 116 s each on 16 vCPUs (AMD EPYC).", "a run of our DFT code that needed more memory (189 atoms): 441 s on 16 vCPUs (Intel Xeon).", "rev-vdW-DF2 single point on a slab in our DFT code, with a search for lower electronic states (189 atoms): 552 s on 32 vCPUs (AMD EPYC).", "rev-vdW-DF2 force constants of an adsorbate by finite differences in our DFT code, 8 runs (189 atoms): 1,705 to 3,041 s each on 16 vCPUs (AMD EPYC, Intel Xeon)."]}